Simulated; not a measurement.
{"material": "amorphous SiO₂/largely crystalline HfO₂ with an oxide layer of 75% Mo and 25% Ta", "family": "dipole layers between amorphous silica and largely crystalline hafnia", "design": {"dopant": "Ta", "codopant": "Mo", "share": 75}, "added_cations_1e14_per_cm2": {"Mo": 5.44, "Ta": 1.81}, "method": "Learned potentials made this structure. NEP89 quenched the two films, and PET-MAD relaxed them, and then, with every mass set to 25 u, melted the middle of the stack at 5000 K, held it at 3200 K for 4.5 ps, cooled it to 1400 K in 9 ps and then to 100 K, and relaxed it. r²SCAN at 500 eV (PAW, Γ point, dipole correction) then relaxed it for up to 12 steps, towards 0.12 eV/Å. Atoms tagged 0 stayed where the potentials put them, and those tagged 2 moved as one body. The undoped stacks' and crystalline oxides' values were calculated beforehand in the DFT code, with the same PAW files. A threshold shift is the vacuum step of a blank, which is the same stack with a layer of HfO₂, less this stack's.", "check_against_measurements": "This method missed its check: for six elements, differences between mean shifts were 0.32 V off, where 0.25 was allowed and predicting no change gives 0.44. That supports a large change's direction, and not its size. The other quantities are unchecked. No measured shift was compared for Mo.", "limits": "There is no silicon channel, gate metal or fixed charge, and the layer was put at the interface by hand. The potentials have no explicit long-range electrostatics. PET-MAD's energies favour large dipoles more than r²SCAN's do, so it probably exaggerates differences between layers. The slab's free faces can set its gap. The melt's height is fixed by an assumed volume for each oxide, which the added thickness mostly repeats.", "note": "This is one small glass. Its step scatters from glass to glass by 0.6 to 1.2 V, depending on the layer, so only the mean of many is a prediction. A state's shares are as the DFT code divides it among the atoms, and another division would give other shares.", "zero_of_the_shifts": "The blank only adds HfO₂ to HfO₂, which should shift nothing, yet its vacuum step lies 0.26 ± 0.05 V from that of the stack with no layer, for an unknown cause. So the zero of these shifts is unsure by about that much, and those from the blank were mostly more negative than the measured ones.", "threshold_shift_of_all_cells_V": {"mean": -0.42, "standard_error": 0.08, "cells": 127, "mean_from_the_stack_with_no_layer": -0.156}, "r2SCAN": {"vacuum_step_hafnia_less_silica_eV": -1.822, "slab_gap_eV": 1.946, "highest_filled_state_shares": {"O": 0.97, "Si": 0.0, "Hf": 0.0, "Mo": 0.03, "Ta": 0.0}, "lowest_empty_state_shares": {"O": 0.35, "Si": 0.0, "Hf": 0.05, "Mo": 0.59, "Ta": 0.0}, "threshold_shift_V": 0.204, "largest_force_left_eV_per_angstrom": 0.113, "dopants": {"Mo": {"effective_coordination_number": 3.99, "oxygen_bond_angstrom": 1.793, "share_of_its_oxygens_on_Si": 0.27, "share_of_its_oxygens_on_Hf": 0.54}, "Ta": {"effective_coordination_number": 4.76, "oxygen_bond_angstrom": 1.925, "share_of_its_oxygens_on_Si": 0.0, "share_of_its_oxygens_on_Hf": 0.91}}, "Si_O_Si_bridges": 43, "oxygens_on_one_Si": 10, "O_O_bonds": 0}, "structure_from_the_learned_potentials": {"cell_angstrom": [10.5, 10.5, 31.0], "elements": "O O O O O O Si Si O Si Si O Si Si O O O Si O O O O O Si O Si O O O O O O Si O O Si Si Si O Si O O O O Si O O O Si O O Si Si Si O Si O O O Si O Si O O O Si O O O Si O O O Hf O Hf O O Hf O O O O O Hf Hf O O O O O O Hf O Hf O O O O Hf O O O O O O Hf Hf Hf Hf O O Hf O O O Hf Hf O O O Hf O O O Hf Hf Hf O Hf O O O Hf Hf O O Hf O O O O O Hf O O Mo O O O O O O Ta O O O O O Mo O O Mo O Ta O O Mo O Mo O O O Mo O", "tags": "0100101101011100000011111000011001011101100101010000111000100011111111112112211222121222121121121111222111121211222221222121222221211211121121111111111111111111111111111111111", "positions_angstrom": [[6.141, 8.973, 7.576], [10.388, 2.8, 12.005], [9.391, 1.949, 9.336], [10.166, 5.298, 6.53], [0.895, 7.762, 10.186], [6.963, 2.756, 8.689], [8.304, 3.208, 9.489], [0.215, 9.423, 13.77], [1.742, 6.793, 5.758], [4.801, 8.687, 10.607], [8.683, 5.002, 7.136], [9.031, 0.508, 11.367], [7.229, 3.282, 12.563], [2.765, 0.327, 14.37], [5.403, 3.307, 6.731], [3.148, 7.397, 7.935], [1.824, 9.548, 8.259], [3.17, 6.574, 6.53], [3.683, 3.306, 8.709], [4.172, 9.455, 9.325], [6.427, 8.544, 10.783], [8.208, 2.185, 13.253], [8.885, 7.381, 10.729], [3.395, 3.381, 10.303], [4.316, 7.13, 10.508], [0.199, 6.823, 6.28], [8.494, 9.266, 6.852], [4.538, 7.1, 5.802], [6.724, 8.22, 5.281], [3.774, 1.926, 11.001], [2.258, 1.838, 14.206], [7.877, 6.436, 6.915], [0.592, 8.653, 8.846], [1.856, 3.78, 10.603], [10.077, 9.801, 9.33], [9.046, 0.423, 9.773], [10.391, 7.234, 11.36], [7.82, 6.099, 13.963], [7.638, 0.006, 9.09], [7.369, 7.317, 11.281], [5.702, 2.682, 12.718], [3.407, 5.007, 6.782], [8.854, 4.558, 8.71], [0.165, 5.619, 11.609], [5.357, 8.448, 6.219], [7.349, 4.676, 13.369], [4.016, 9.436, 6.561], [10.475, 3.556, 18.583], [8.147, 7.855, 6.07], [7.968, 3.675, 6.451], [6.979, 1.038, 6.743], [7.304, 10.127, 7.564], [1.801, 3.348, 14.56], [5.147, 5.761, 10.194], [10.045, 9.054, 15.224], [4.506, 4.257, 7.697], [0.11, 7.644, 7.682], [5.345, 5.358, 8.611], [7.505, 7.262, 12.895], [3.329, 9.028, 8.01], [9.567, 7.525, 5.302], [6.842, 2.643, 7.079], [7.795, 3.434, 11.02], [10.178, 0.463, 13.542], [8.985, 4.578, 16.828], [9.497, 1.522, 12.539], [4.378, 4.525, 10.902], [1.84, 9.71, 13.674], [6.642, 5.962, 10.762], [0.837, 4.131, 11.828], [10.456, 8.25, 12.651], [1.676, 4.207, 13.197], [10.352, 3.542, 25.717], [3.409, 9.129, 20.341], [6.898, 0.342, 18.501], [10.35, 10.233, 24.192], [5.1, 9.114, 23.905], [6.945, 5.279, 22.011], [5.166, 6.59, 21.527], [5.1, 6.392, 23.705], [5.101, 3.863, 23.895], [6.848, 3.543, 25.715], [1.182, 2.98, 20.995], [8.6, 9.118, 23.899], [3.126, 4.021, 20.418], [6.85, 4.981, 24.185], [10.353, 6.349, 25.657], [10.348, 1.099, 25.669], [5.015, 4.915, 20.442], [1.599, 9.113, 23.9], [3.433, 7.678, 21.814], [3.196, 5.208, 22.089], [1.599, 7.64, 25.289], [3.38, 10.383, 22.052], [9.918, 2.643, 16.918], [8.601, 3.868, 23.903], [2.607, 10.328, 15.93], [4.976, 7.925, 19.819], [8.714, 3.096, 20.684], [8.994, 9.276, 16.947], [5.108, 1.142, 23.708], [8.6, 6.395, 23.703], [3.347, 8.789, 25.719], [1.724, 0.161, 19.89], [3.452, 9.768, 18.311], [9.211, 0.768, 17.366], [6.025, 6.672, 16.905], [1.6, 2.394, 25.294], [8.592, 6.632, 21.658], [5.1, 7.642, 25.292], [10.345, 5.257, 22.04], [0.393, 3.169, 15.321], [10.352, 4.979, 24.186], [3.351, 6.346, 25.661], [1.605, 6.39, 23.703], [10.348, 8.79, 25.716], [3.35, 10.227, 24.191], [0.065, 9.314, 20.247], [6.849, 6.349, 25.66], [6.85, 8.791, 25.718], [8.601, 1.147, 23.708], [1.73, 1.2, 21.637], [1.602, 3.86, 23.899], [6.935, 8.28, 17.76], [3.351, 3.54, 25.716], [3.351, 4.979, 24.186], [8.599, 7.645, 25.287], [5.102, 2.395, 25.29], [3.353, 1.098, 25.66], [6.726, 9.091, 19.554], [1.596, 1.14, 23.711], [6.994, 7.77, 21.236], [4.184, 7.136, 16.345], [6.85, 10.233, 24.193], [7.033, 4.2, 20.071], [0.091, 10.48, 21.903], [3.727, 3.631, 18.5], [8.601, 2.395, 25.294], [0.98, 5.722, 16.543], [10.246, 7.788, 21.56], [6.855, 1.1, 25.668], [5.036, 0.104, 20.133], [5.364, 1.875, 16.615], [1.608, 6.636, 21.577], [9.443, 6.003, 14.346], [6.178, 2.516, 21.177], [7.05, 1.17, 16.907], [4.255, 9.707, 11.753], [1.568, 5.319, 20.055], [4.543, 6.07, 13.68], [8.714, 5.52, 19.964], [6.278, 5.299, 18.352], [2.125, 6.872, 14.447], [10.205, 4.089, 20.32], [1.432, 1.61, 17.548], [1.691, 8.088, 20.056], [7.979, 2.477, 16.109], [5.293, 4.817, 16.077], [4.331, 0.453, 13.914], [9.85, 5.961, 16.188], [6.389, 0.567, 11.561], [3.597, 2.274, 21.41], [3.477, 6.012, 14.993], [8.784, 9.147, 19.399], [5.28, 3.657, 17.496], [0.524, 9.409, 17.892], [7.245, 6.594, 15.386], [4.903, 0.993, 12.175], [9.38, 7.3, 17.266], [5.272, 1.118, 21.62], [7.322, 10.229, 15.915], [6.77, 2.912, 18.5], [2.908, 4.192, 15.379], [1.967, 10.447, 17.617], [6.595, 10.464, 22.065]]}, "structure_after_r2SCAN": {"cell_angstrom": [10.5, 10.5, 31.0], "elements": "O O O O O O Si Si O Si Si O Si Si O O O Si O O O O O Si O Si O O O O O O Si O O Si Si Si O Si O O O O Si O O O Si O O Si Si Si O Si O O O Si O Si O O O Si O O O Si O O O Hf O Hf O O Hf O O O O O Hf Hf O O O O O O Hf O Hf O O O O Hf O O O O O O Hf Hf Hf Hf O O Hf O O O Hf Hf O O O Hf O O O Hf Hf Hf O Hf O O O Hf Hf O O Hf O O O O O Hf O O Mo O O O O O O Ta O O O O O Mo O O Mo O Ta O O Mo O Mo O O O Mo O", "tags": "0100101101011100000011111000011001011101100101010000111000100011111111112112211222121222121121121111222111121211222221222121222221211211121121111111111111111111111111111111111", "positions_angstrom": [[6.141, 8.973, 7.576], [10.46, 2.797, 12.002], [9.391, 1.949, 9.336], [10.166, 5.298, 6.53], [0.947, 7.764, 10.169], [6.963, 2.756, 8.689], [8.31, 3.205, 9.488], [0.456, 9.43, 13.752], [1.742, 6.793, 5.758], [4.866, 8.705, 10.595], [8.683, 5.002, 7.136], [9.089, 0.49, 11.371], [7.356, 3.244, 12.598], [3.052, 0.313, 14.338], [5.403, 3.307, 6.731], [3.148, 7.397, 7.935], [1.824, 9.548, 8.259], [3.17, 6.574, 6.53], [3.683, 3.306, 8.709], [4.172, 9.455, 9.325], [6.494, 8.542, 10.808], [8.323, 2.122, 13.271], [8.962, 7.395, 10.782], [3.445, 3.392, 10.311], [4.378, 7.146, 10.515], [0.199, 6.823, 6.28], [8.494, 9.266, 6.852], [4.538, 7.1, 5.802], [6.724, 8.22, 5.281], [3.835, 1.962, 11.03], [2.589, 1.829, 14.038], [7.877, 6.436, 6.915], [0.592, 8.653, 8.846], [1.91, 3.786, 10.608], [10.077, 9.801, 9.33], [9.048, 0.421, 9.775], [10.484, 7.233, 11.371], [8.021, 6.065, 13.962], [7.638, 0.006, 9.09], [7.436, 7.31, 11.306], [5.828, 2.667, 12.773], [3.407, 5.007, 6.782], [8.854, 4.558, 8.71], [0.242, 5.616, 11.614], [5.357, 8.448, 6.219], [7.567, 4.624, 13.41], [4.016, 9.436, 6.561], [10.89, 3.618, 18.635], [8.147, 7.855, 6.07], [7.968, 3.675, 6.451], [6.979, 1.038, 6.743], [7.304, 10.127, 7.564], [2.128, 3.317, 14.496], [5.198, 5.771, 10.197], [10.374, 9.058, 15.242], [4.506, 4.257, 7.697], [0.11, 7.644, 7.682], [5.345, 5.358, 8.611], [7.6, 7.222, 12.922], [3.329, 9.028, 8.01], [9.567, 7.525, 5.302], [6.842, 2.643, 7.079], [7.847, 3.418, 11.034], [10.376, 0.445, 13.493], [9.428, 4.556, 16.768], [9.613, 1.489, 12.531], [4.429, 4.536, 10.909], [2.073, 9.713, 13.684], [6.704, 5.967, 10.754], [0.906, 4.13, 11.841], [10.642, 8.249, 12.66], [1.757, 4.201, 13.202], [10.834, 3.544, 25.81], [3.866, 9.12, 20.4], [7.384, 0.294, 18.59], [10.832, 10.235, 24.284], [5.583, 9.116, 23.997], [7.43, 5.265, 22.107], [5.63, 6.59, 21.62], [5.582, 6.394, 23.798], [5.583, 3.865, 23.988], [7.33, 3.545, 25.807], [1.649, 2.939, 21.037], [9.082, 9.12, 23.992], [3.611, 4.001, 20.522], [7.332, 4.983, 24.278], [10.835, 6.351, 25.75], [10.83, 1.101, 25.761], [5.491, 4.918, 20.542], [2.081, 9.115, 23.993], [3.898, 7.682, 21.895], [3.68, 5.207, 22.185], [2.082, 7.642, 25.381], [3.867, 10.37, 22.134], [10.342, 2.623, 17.013], [9.083, 3.87, 23.995], [2.915, 10.394, 15.93], [5.434, 7.906, 19.897], [9.198, 3.081, 20.781], [9.424, 9.247, 17.015], [5.59, 1.144, 23.8], [9.082, 6.397, 23.795], [3.829, 8.791, 25.812], [2.191, 0.126, 19.992], [3.873, 9.759, 18.348], [9.654, 0.737, 17.457], [6.391, 6.64, 16.985], [2.082, 2.396, 25.386], [9.056, 6.627, 21.745], [5.582, 7.644, 25.384], [10.822, 5.241, 22.128], [0.839, 3.031, 15.42], [10.834, 4.981, 24.278], [3.833, 6.348, 25.753], [2.087, 6.392, 23.795], [10.831, 8.792, 25.808], [3.832, 10.229, 24.283], [0.525, 9.295, 20.352], [7.332, 6.351, 25.752], [7.333, 8.793, 25.81], [9.083, 1.149, 23.8], [2.206, 1.178, 21.723], [2.084, 3.863, 23.991], [7.357, 8.226, 17.847], [3.834, 3.542, 25.808], [3.833, 4.981, 24.278], [9.082, 7.647, 25.38], [5.584, 2.397, 25.382], [3.835, 1.1, 25.753], [7.192, 9.059, 19.622], [2.078, 1.142, 23.803], [7.447, 7.754, 21.344], [4.577, 7.093, 16.346], [7.333, 10.235, 24.285], [7.506, 4.178, 20.162], [0.57, 10.463, 22.009], [4.218, 3.538, 18.632], [9.083, 2.397, 25.387], [1.328, 5.771, 16.24], [10.721, 7.774, 21.671], [7.337, 1.102, 25.76], [5.491, 0.097, 20.203], [5.816, 1.823, 16.726], [2.08, 6.627, 21.662], [9.665, 6.0, 14.251], [6.635, 2.495, 21.241], [7.499, 1.116, 16.981], [4.356, 9.737, 11.742], [2.061, 5.303, 20.153], [5.091, 5.981, 13.715], [9.176, 5.511, 20.054], [6.714, 5.255, 18.422], [2.668, 6.86, 14.27], [10.674, 4.089, 20.397], [1.857, 1.594, 17.713], [2.149, 8.066, 20.142], [8.419, 2.424, 16.182], [5.647, 4.765, 16.193], [4.618, 0.38, 13.91], [10.167, 5.979, 16.071], [6.45, 0.662, 11.362], [4.068, 2.271, 21.531], [3.93, 5.972, 14.946], [9.246, 9.07, 19.506], [5.754, 3.604, 17.602], [0.955, 9.375, 17.955], [7.58, 6.534, 15.448], [5.022, 1.02, 12.13], [9.779, 7.272, 17.245], [5.738, 1.088, 21.698], [7.76, 10.175, 15.998], [7.282, 2.887, 18.591], [3.298, 4.162, 15.218], [2.383, 10.433, 17.66], [7.074, 10.471, 22.162]]}, "run_times": ["melt and quench of 2 cells with the learned potential PET-MAD, 64 runs (175 atoms): 2,414 to 6,155 s each on 4 vCPUs (AMD EPYC, Intel Xeon).", "r²SCAN relaxation, 128 runs (175 atoms): 132 to 1,248 s each on 16 vCPUs (AMD EPYC, Intel Xeon).", "HSE06 single point, 4 runs (175 atoms): 655 to 1,782 s each on 16 vCPUs (AMD EPYC, Intel Xeon)."]}